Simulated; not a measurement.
{"formula": "Ti4BiSb", "space_group": "I4mm", "property": "Bader charges", "method": {"name": "r²SCAN, with Bader's analysis of the density", "program": "our DFT code", "known_error": "In our tests on over 100 crystals, our DFT code's and VASP's mean charges of an element differed by 0.01 e in the median, and by about 0.3 e at most, in perchlorates, where our DFT code's match a calculation with all the electrons."}, "notes": ["Sites are numbered by element in the order of the structure's list, and are given only where an element's atoms differ by 0.05 e or more.", "A Bader charge is not an oxidation state: in a salt it's usually smaller, and in an alloy it also counts how the atoms share the space.", "Our own script averages the atoms' charges, and gives any maximum of the density on a bond between two like atoms of a non-metal or metalloid to those atoms.", "Electrons between the atoms, as in an electride, count as an atom's unless the density has a maximum there.", "The values leave out spin–orbit coupling.", "The remaining notes are on the crystal's structure and ground state.", "r²SCAN can give a metal moments that are too large, or that the real one lacks, and can choose the wrong order."], "structure": {"cell": {"a": 4.043, "c": 14.608}, "sites": [["Ti", "2a", 0, 0, 0], ["Ti", "2a", 0, 0, 0.3227], ["Ti", "4b", 0, 0.5, 0.1543], ["Bi", "2a", 0, 0, 0.8029], ["Sb", "2a", 0, 0, 0.5156]], "relaxed_in": "r²SCAN", "starting_structure": "a calculated one from the Open Quantum Materials Database"}, "values": {"mean_charges_e": {"Ti": 0.85, "Bi": -1.63, "Sb": -1.77}, "charges_of_unlike_sites_e": {"Ti1": 0.94, "Ti2": 0.97, "Ti3": 0.75}, "mean_basin_volumes_Å3": {"Ti": 13.9, "Bi": 32.6, "Sb": 31.4}}, "ground_state": {"method": "r²SCAN", "program": "our DFT code", "energy_above_hull_meV_per_atom": 20, "magnetic_order": "ferrimagnetic"}, "run_times": {"this_property": ["Our DFT code, r²SCAN single point with Bader charges (6 atoms, 784 k-points, spin-polarised): 1.8 min on 4 vCPUs (AMD EPYC)."]}}